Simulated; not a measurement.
{"formula": "K2Cd2Ge2O7", "space_group": "P-31m", "property": "refractive index and optical absorption", "method": {"name": "r²SCAN by independent particles, moved to HSE06's gap, without excitons, local fields, phonons or spin–orbit coupling", "program": "dft", "known_error": "In our tests on 54 crystals with direct gaps over 1.2 eV, it missed the refractive index measured below the gap by 3% on average, while Abbe numbers were about a quarter too high, and absorption near the edge was often only half the measured."}, "notes": ["The onsets share the error of HSE06's gap. In our tests on 31 oxides and halides of Zn, Cd, Ga, In, Ge, Sn or Sb, HSE06's gap was nearly always narrower than the measured one, by 0.55 eV on average.", "The remaining notes are on the crystal's structure and ground state.", "The gap in r²SCAN is typically 20 to 30% too narrow, by our tests."], "structure": {"cell": {"a": 5.472, "c": 7.031}, "sites": [["K", "2c", "1/3", "2/3", 0], ["Cd", "2d", "1/3", "2/3", 0.5], ["Ge", "2e", 0, 0, 0.2546], ["O", "1a", 0, 0, 0], ["O", "6k", 0.3133, 0, 0.3066]], "relaxed_in": "r²SCAN", "starting_structure": "a calculated one, made by putting other elements into a structure from the Materials Project or the Crystallography Open Database and relaxing it with the learned potential PET-OMat"}, "values": {"refractive_index_at_long_wavelengths": 1.8, "electronic_permittivity": 3.26, "refractive_index_at_589_nm": 1.84, "refractive_index_at_589_nm_by_polarisation": {"across c": 1.85, "along c": 1.81}, "birefringence_at_long_wavelengths": 0.034, "birefringence_at_589_nm": 0.036, "abbe_number": 36, "onset_of_direct_absorption_at_1_per_μm_eV": 4.4, "onset_above_band_gap_eV": 0.73, "onset_of_direct_absorption_at_10_per_μm_eV": 5.0, "direct_absorption_at_589_nm_per_μm": 0, "efficiency_of_an_ideal_solar_cell_0.5_μm_thick_by_direct_absorption_percent": 0.0}, "ground_state": {"method": "r²SCAN", "program": "dft", "energy_above_hull_meV_per_atom": 0, "magnetic_order": "none"}, "notes_on_the_results": {"notes": ["Every transition is moved up by 1.08 eV, which makes the least direct gap 3.96 eV, as in HSE06. The band gap in HSE06 is 3.67 eV, and without phonons nothing is absorbed between the two.", "The transition across r²SCAN's least direct gap, at Γ, is weak: its Kane energy 2|p|²/m is 0.22 eV, as a mean over polarisations (0.33 across c and 0.00 along c). That is summed over the 2 transitions within about 0.03 eV of the lowest. The first transition at that point whose mean Kane energy is 1 eV or more lies 0.57 eV higher.", "Direct absorption that is under 1 per μm, but can still matter in a thick piece, begins at the least direct gap of 3.96 eV.", "Some polarisation reaches 1 per μm at 4.36 eV, and at 4.48 eV all of them do, a spread of 0.12 eV. By axis, it is first reached at 4.36 eV across c and 4.48 eV along c.", "Up to 11 eV, the mean ε₂, smoothed by 0.1 eV, has peaks of 2.6 at 7.6 eV and 3.2 at 9.6 eV."]}, "run_times": {"this_property": ["HSE06 single point with band energies (13 atoms, 81 k-points, bands at 5 k-points): 35 s on 16 vCPUs (Intel Xeon).", "r²SCAN single point with independent-particle optics (13 atoms, 100 k-points, 104 bands, k·p interpolation between the k-points): 40 s on 4 vCPUs (Intel Xeon).", "r²SCAN single point with independent-particle optics (13 atoms, 100 k-points, 1 k-point for the optics, 21 empty bands): 18 s on 4 vCPUs (Intel Xeon).", "Together these used 13 vCPU-minutes."]}}